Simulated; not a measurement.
{"formula": "PtO2", "space_group": "P6_3mc", "property": "band gap", "method": {"name": "HSE06, without phonons or spin–orbit coupling, but for the values that name the coupling", "program": "dft", "known_error": "We have no test on such crystals, and in our tests on nine compounds of Pd, Pt or Ir without moments, none an oxide, fluoride or chloride, HSE06 missed the measured gap by 0.3 eV on average, either way."}, "notes": ["If this gap lies between the filled and the empty d levels of Pt, excitations within that shell can absorb light far below it.", "HSE06's band edges were sought on its k-mesh, at points where the ground state's bands lie at or near their edges, and where its own levels pointed to a narrower gap. So a place that symmetry doesn't fix is usually taken from those bands, and is only rough.", "The change that spin–orbit coupling makes to the gap is from HSE06 made self-consistent with it.", "Coordinates of k are in the reciprocal axes of the conventional cell."], "values": {"band_gap_eV": 3.05, "gap_type": "indirect", "valence_top_at": "near k = (0.08, 0.03, 0)", "conduction_bottom_at": "near k = (0.34, 0, 0)", "least_direct_gap_eV": 3.64, "least_direct_gap_at": "near k = (0.27, 0, 0)", "band_gap_with_spin_orbit_eV": 3.08, "least_direct_gap_with_spin_orbit_eV": 3.52}, "measured": ["Measured on PtO2 (P-3m1): band gap 1.3 eV (film, optical)."], "structure": {"cell": {"a": 3.118, "c": 8.246}, "sites": [["Pt", "2b", "1/3", "2/3", 0], ["O", "2a", 0, 0, 0.1133], ["O", "2b", "1/3", "2/3", 0.387]], "relaxed_in": "r²SCAN+rVV10", "starting_structure": "a calculated one from the Materials Project"}, "ground_state": {"method": "r²SCAN+rVV10", "program": "dft", "energy_above_hull_meV_per_atom": 73, "band_gap_eV": 1.67, "band_gap_with_spin_orbit_eV": 1.69, "magnetic_order": "none"}, "notes_on_the_results": {"notes": ["The remaining notes are on the crystal's structure and ground state.", "The crystal lies 73 meV per atom above another structure of this formula, a measured one (COD 1530633) in space group Pnnm."]}, "run_times": {"this_property": ["HSE06 single point with band energies, 2 runs (6 atoms): 7 s (54 k-points, bands at 3 k-points) and 17 s (192 k-points, bands at 7 k-points) on 16 vCPUs (AMD EPYC).", "HSE06+SOC single point with band energies (6 atoms, 54 k-points, bands at 3 k-points): 32 s on 16 vCPUs (AMD EPYC).", "Together these used 15 vCPU-minutes."]}}